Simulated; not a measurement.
{"formula": "Ba3SrSn2", "space_group": "Ibam", "property": "lattice thermal conductivity", "of": {"temperature_K": 600}, "method": {"name": "the phonons' Boltzmann equation with three-phonon, four-phonon and isotope scattering, and wave-like tunnelling between branches, on forces from r²SCAN", "program": "The DFT code, phono3py 4.13 and FourPhonon 1.3, with our own scripts for the force constants", "known_error": "In our tests near 300 K, some in PBEsol, crystals that were too anharmonic for this method or had imaginary modes came out at 0.3 to 4 times the measured value."}, "notes": ["Ba and Sr are ordered here on sites with like surroundings, over which a real sample may mix them at random. The conductivity is the ordered model's. Scattering by disorder is left out, so the disordered alloy's may be several times lower, above all where it mixes unlike masses.", "An element's sites are numbered in the order in which the structure lists them.", "Wavevectors q are in the reciprocal axes of the conventional cell. After ≡ comes the shortest equivalent one.", "The values leave out spin–orbit coupling.", "The remaining notes are on the crystal's structure and ground state.", "The ground state's two gaps alone don't show whether spin–orbit coupling has inverted the bands."], "caution": "Some of these results are doubtful; see the notes after them.", "structure": {"cell": {"a": 7.853, "b": 17.577, "c": 7.721}, "sites": [["Ba", "4a", 0, 0, 0.25], ["Ba", "8j", 0.2313, 0.3152, 0], ["Sr", "4b", 0.5, 0, 0.25], ["Sn", "8j", 0.2376, 0.6201, 0]], "relaxed_in": "r²SCAN", "starting_structure": "a calculated one from the Alexandria database"}, "values": {"conductivity_W_per_m_K": null}, "ground_state": {"method": "r²SCAN", "program": "dft", "energy_above_hull_meV_per_atom": 66, "magnetic_order": "none"}, "notes_on_the_results": {"notes": ["The conductivity isn't settled, since at 600 K the calculated widths of its phonons are on average 9.4% of their frequencies, and we trust this perturbation theory only up to 8%. Without four-phonon scattering, whose calculated rates are unsure once they are so high, the mean width would be 6.1%. The fitted force constants give no imaginary phonon.", "The solution itself came to 0.38 W/(m K), as a mean over directions. That and the figures below may be far off, and count as no values. In our tests, crystals that were too anharmonic mostly came out at 0.4 to 0.9 times their measured conductivities, but CuI at 4 times. The force constants were fitted to the forces in 118 randomly displaced supercells, without the long-range forces of Born charges, for which the crystal's gap in r²SCAN is too narrow.", "By direction, the solution came to 0.35 W/(m K) along a, 0.40 along b and 0.39 along c.", "The heat capacity is 0.93 MJ/(m³ K). In displacements as large as classical thermal motion's, the cubic forces are 29% of the harmonic ones. The strongest bonds set that figure, which says little of a loosely held atom. Over all the modes, most of which carry little heat, the phonons' widths are on average 9.4% of their frequencies, and would be 6.1% without four-phonon scattering. Four-phonon collisions make 29% of the scattering of those that carry the heat.", "Half of the heat is carried by phonons below 31 cm⁻¹, and nine tenths below 106, in a spectrum that reaches 141. Half is carried by free paths of over 2.2 nm, in modes that hold 2.1% of the heat capacity. Half is carried by phonons that are faster than 1.3 km/s, and half by those that live longer than 1.7 ps. These medians follow whichever modes still carry the heat, so more scattering can raise them.", "By frequency, in steps of 20 cm⁻¹ from zero, the shares of the heat are 38, 20, 13, 7, 10 and 7%, with 5% above 120. By branch, counted from the lowest at each wavevector, the first 6 carry 13, 22, 16, 2, 2 and 2%, and the other 30 together 43%.", "These are the 8 modes with the largest shares of the heat on this mesh of 810 wavevectors, each with its number of equivalent wavevectors, its frequency, speed and lifetime, and their joint share: branch 3 at q = (0, 1/5, 0), ×2, 12 cm⁻¹, 3.1 km/s, 52 ps, 5.7%; branch 2 at q = (0, 0, 1/9), ×2, 9 cm⁻¹, 1.9 km/s, 51 ps, 3.0%; branch 2 at q = (1/9, 0, 0), ×2, 9 cm⁻¹, 1.9 km/s, 51 ps, 2.8%; branch 2 at q = (1/9, 1/5, 0), ×4, 11 cm⁻¹, 1.7 km/s, 22 ps, 1.7%; branch 2 at q = (1/9, 1/5, 1/9), ×8, 13 cm⁻¹, 1.6 km/s, 15 ps, 1.7%; branch 2 at q = (0, 1/5, 1/9), ×4, 11 cm⁻¹, 1.8 km/s, 19 ps, 1.5%; branch 3 at q = (1/9, 1/5, 0), ×4, 16 cm⁻¹, 2.7 km/s, 7.1 ps, 1.3%; branch 1 at q = (0, 0, 1/9), ×2, 8 cm⁻¹, 1.6 km/s, 29 ps, 1.3%. The modes nearest Γ also stand for the longer waves that the mesh misses, so their shares, and those of the lowest frequencies, depend on the mesh. The four-phonon rates are sampled at random, so the lifetime and share of a mode that is scattered mostly that way can be far off.", "It would be 32% higher without four-phonon scattering, the same with one isotope of each element, and the same by relaxation times. Tunnelling between modes gives 36% of it, or 0.13 W/(m K), which is left out of the shares of the heat above. Our own correction for the longest sound waves, which phono3py's mesh samples poorly, gives 7% of the conductivity. In grains of 100 nm, whose walls scatter every phonon, it is 0.34 W/(m K), or 89% as much. That includes 0.13 W/(m K) of tunnelling, which was calculated again with the walls' scattering added to the modes' widths. Of the heat in those grains, tunnelling aside, half is carried below 38 cm⁻¹ and nine tenths below 110, and the lowest three branches carry 44%. With tunnelling, the conductivity within such a grain is 0.32 W/(m K) along a, 0.35 along b and 0.35 along c. Tunnelling isn't calculated again for the mean values without four-phonon scattering and with one isotope of each element, but is held at 0.13 W/(m K).", "By the fitted force constants, the lowest optical mode at Γ is 34 cm⁻¹, moving the atoms mostly along c, with 74% of its kinetic energy on Ba (62% on Ba2 and 12% on Ba1) and 22% on Sn; and the lowest mode of the waves that double the cell, at the zone-boundary point q = (0, 0, 1) ≡ (0, 1, 0), is 19 cm⁻¹, moving the atoms mostly along c, with 88% of its kinetic energy on Ba (79% on Ba2). Under 40 cm⁻¹ the fit can be off by tens of cm⁻¹, and can hide a weak instability. A mode can be low because its atoms are heavy, so these shares needn't show which atom is held most loosely.", "At 600 K its phonons are strongly damped. Heat then also shifts their frequencies, which is left out, and can change the value by a third or more.", "A separate calculation of its harmonic spectrum, by frozen waves, found no imaginary mode at its own wavevectors.", "The remaining notes are on the crystal's structure and ground state.", "In r²SCAN, a gap as narrow as this crystal's is often half the real one, or less."]}, "run_times": {"this_property": ["Drawing of randomly displaced supercells: 1 s on 4 vCPUs (AMD EPYC).", "r²SCAN single point, 122 runs: from 14 s (36 atoms, 18 k-points) to 5.5 min (60 atoms, 16 k-points) on 16 vCPUs, summing to 1.7 h.", "phono3py and FourPhonon, phonon Boltzmann transport with three-phonon scattering and randomly sampled four-phonon processes, after a fit of force constants to given forces (12 atoms, 810 three-phonon q-points): 12 min on 16 vCPUs (AMD EPYC).", "Together these used 30 vCPU-hours."]}}